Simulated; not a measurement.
{"formula": "BaNd2Sc2O7", "space_group": "P4_2/mnm", "property": "orbital make-up of the electronic states", "method": {"name": "r²SCAN, with Löwdin's projections of the states", "program": "our DFT code", "known_error": "In our tests on 61 crystals, our DFT code and VASP agreed within 0.05 eV on a centre and 1 point on a share nine times in ten, but another choice of orbitals often changes a share by 10 to 60% of itself, and typically moves a centre by 0.1 eV, or by 0.3 for an early metal's d and 0.7 for a metal's p."}, "notes": ["Our DFT code projects the states on free atoms' orbitals, made orthogonal by Löwdin's method, and our own script averages over energy, so counts and shares are approximate.", "A shell's centre is the mean energy of the middle 80% of its filled states, over all its element's atoms, and its marks are the means around their 10% and 90% points. Its count includes its share of the bonds, so a formally empty shell has one too.", "What a shell has below the lowest energy that is counted, as in the 2s bands of N, O and F, is left out, so its count can be short.", "Energies are from the valence-band top, and states are counted down to −12 eV, or −17 for Ba 5p. A shell may have gaps between its marks, so its centre is a mean and needn't be a level. Weight in a distant band can pull a mark far out, and the centre too.", "The shares of the highest filled and the lowest empty state are means over any states that are degenerate with them. Those within 0.3 eV can differ, since a flatter band nearby can outweigh that state.", "The rest of the states lies in shells that aren't named, such as most elements' outer s, or in no orbital, as between the atoms. Most metals' empty p shells aren't projected on, so their neighbours' counts and shares take in part of that weight.", "The empty d shell of Ba is projected on for the shares, and not for the counts.", "The d shells of Ba, Nd and Sc are wide enough to take in part of the neighbours' states, so their weight in the filled states can be too high.", "These states are calculated without spin–orbit coupling, which would split Ba 5p.", "The remaining notes are on the crystal's structure and ground state.", "Nd is calculated as trivalent, with its 4f electrons held in the core, so their moment and levels are left out. Its PAW file is pslibrary's, regenerated with an added f projector that was set by agreement with VASP.", "The gap in r²SCAN is usually too narrow, but the 4f levels that are left out, above all Pr's and Tb's, can really lie inside a wide gap, and make the real one narrower still."], "structure": {"cell": {"a": 5.803, "c": 20.348}, "sites": [["Ba", "4f", 0.2401, 0.2401, 0], ["Nd", "8j", 0.2256, 0.2256, 0.184], ["Sc", "8j", 0.2428, 0.2428, 0.3986], ["O", "4e", 0, 0, 0.0941], ["O", "4e", 0, 0, 0.3715], ["O", "4g", 0.2842, 0.7158, 0], ["O", "8h", 0, 0.5, 0.1131], ["O", "8j", 0.3123, 0.3123, 0.2908]], "relaxed_in": "r²SCAN", "starting_structure": "a calculated one from the Materials Project"}, "values": {"filled_shells": {"Ba 5p": {"electrons_per_atom": 5.9, "centre_eV": -10.64, "lower_mark_eV": -10.9, "upper_mark_eV": -9.8}, "Nd 5d": {"electrons_per_atom": 1.2, "centre_eV": -2.03, "lower_mark_eV": -3.0, "upper_mark_eV": -0.8}, "Sc 3d": {"electrons_per_atom": 1.2, "centre_eV": -2.14, "lower_mark_eV": -3.0, "upper_mark_eV": -1.0}, "O 2p": {"electrons_per_atom": 5.0, "centre_eV": -1.49, "lower_mark_eV": -2.8, "upper_mark_eV": -0.3}}, "shares_within_0.3_eV_of_the_valence_band_top_percent": {"O 2p": 93, "Nd 5d": 2, "Ba 5d": 1, "Sc 3d": 1, "the rest": 3}, "shares_within_0.3_eV_of_the_conduction_band_bottom_percent": {"Nd 5d": 49, "Sc 3d": 43, "O 2p": 4, "Ba 5d": 1, "the rest": 2}, "shares_of_the_highest_filled_state_percent": {"O 2p": 92, "Nd 5d": 2, "Ba 5d": 1, "Sc 3d": 1, "the rest": 3}, "shares_of_the_lowest_empty_state_percent": {"Nd 5d": 48, "Sc 3d": 47, "Ba 5d": 2, "O 2p": 2, "the rest": 2}}, "ground_state": {"method": "r²SCAN", "program": "our DFT code", "energy_above_hull_meV_per_atom": 0, "magnetic_order_without_4f_moments": "none"}, "notes_on_the_results": {"notes": ["The highest energy at which Ba 5p holds most of the states is −10.33 eV, and the next band begins 6.90 eV above that."]}, "run_times": {"this_property": ["Our DFT code, r²SCAN single point with density of states, 2 runs (48 atoms, 75 k-points, 300-point k-mesh for the density of states): 2.4 to 2.5 min each on 16 vCPUs (Intel Xeon).", "Of these, the runs added for the analysis of the shells (methods run: r²SCAN) used 40 vCPU-minutes.", "Of these, the runs added for the analysis of the band edges (methods run: r²SCAN) used 39 vCPU-minutes.", "A calculation may also rest on runs that weren't added for it."]}}